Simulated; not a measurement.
{"formula": "Sr3Ir2Ge2", "space_group": "Pbcm", "property": "orbital make-up of the electronic states", "method": {"name": "r²SCAN, with Löwdin's projections of the states", "program": "our DFT code", "known_error": "In our tests on 61 crystals, our DFT code and VASP agreed within 0.05 eV on a centre and 1 point on a share nine times in ten, but another choice of orbitals often changes a share by 10 to 60% of itself, and typically moves a centre by 0.1 eV, or by 0.3 for an early metal's d and 0.7 for a metal's p."}, "notes": ["Our DFT code projects the states on free atoms' orbitals, made orthogonal by Löwdin's method, and our own script averages over energy, so counts and shares are approximate.", "A shell's centre is the mean energy of the middle 80% of its filled states, over all its element's atoms, and its marks are the means around their 10% and 90% points. Its count includes its share of the bonds, so a formally empty shell has one too.", "Energies are from the Fermi level, and states are counted down to −12 eV, or −17 for Ge 4s and Ge 4p. A shell may have gaps between its marks, so its centre is a mean and needn't be a level. Weight in a distant band can pull a mark far out, and the centre too.", "Densities of states are of both spins, and are converged to about 5%, except beside narrow peaks and in dips. Those at the Fermi level are averaged over about 0.1 eV, so beside a steep edge they take in its tail.", "The rest of the states lies in shells that aren't named, such as most elements' outer s, or in no orbital, as between the atoms. Most metals' empty p shells aren't projected on, so their neighbours' counts and shares take in part of that weight.", "The empty d shell of Sr is projected on for the shares, and not for the counts.", "The d shell of Sr is wide enough to take in part of the neighbours' states, so its weight at the Fermi level can be too high.", "These states are calculated without spin–orbit coupling, which would split Ir 5d."], "values": {"filled_shells": {"Ir 5d": {"electrons_per_atom": 8.4, "centre_eV": -2.27, "lower_mark_eV": -3.9, "upper_mark_eV": -1.0}, "Ge 4s": {"electrons_per_atom": 1.6, "centre_eV": -8.71, "lower_mark_eV": -9.6, "upper_mark_eV": -5.1}, "Ge 4p": {"electrons_per_atom": 3.4, "centre_eV": -2.61, "lower_mark_eV": -4.6, "upper_mark_eV": -0.5}}, "states_at_the_fermi_level_per_eV_per_atom": 0.41, "mean_states_per_eV_per_atom_in_ranges_from_the_fermi_level": {"−1.5 to 0 eV": 0.57, "−0.3 to 0 eV": 0.44, "0 to 0.3 eV": 0.42, "0 to 1.5 eV": 0.48}, "shares_at_the_fermi_level_percent": {"Ir 5d": 32, "Ge 4p": 31, "Sr 4d": 27, "Ge 4s": 1, "the rest": 9}, "states_at_the_fermi_level_per_eV_per_atom_of_its_element": {"Sr 4d": 0.26, "Ir 5d": 0.45, "Ge 4s": 0.014, "Ge 4p": 0.45}}, "structure": {"cell": {"a": 6.083, "b": 8.081, "c": 13.763}, "sites": [["Sr", "4d", 0.1362, 0.227, 0.25], ["Sr", "8e", 0.3642, 0.61, 0.5992], ["Ir", "8e", 0.1326, 0.5242, 0.09], ["Ge", "4c", 0.0875, 0.25, 0], ["Ge", "4d", 0.3287, 0.5772, 0.25]], "relaxed_in": "r²SCAN", "starting_structure": "a calculated one from the Alexandria database"}, "ground_state": {"method": "r²SCAN", "program": "our DFT code", "energy_above_hull_meV_per_atom": 0, "magnetic_order": "none"}, "notes_on_the_results": {"notes": ["Within 1.5 eV of the Fermi level the density of states, per eV and atom and averaged over about 0.1 eV, is highest (0.78) at −0.95 eV. Within 1.5 eV of the Fermi level it is lowest (0.25) at +0.35 eV."]}, "run_times": {"this_property": ["Our DFT code, r²SCAN single point with density of states, 2 runs (28 atoms, 90 k-points, 440-point k-mesh for the density of states): 65 s to 4.0 min each on 16 vCPUs.", "Of these, the runs added for the analysis of the shells (methods run: r²SCAN) used 17 vCPU-minutes.", "Of these, the runs added for the analysis of the Fermi level (methods run: r²SCAN) used 64 vCPU-minutes.", "A calculation may also rest on runs that weren't added for it."]}}